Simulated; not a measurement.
{"formula": "Zn(IO3)2·2H2O", "space_group": "P-1", "property": "refractive index and optical absorption", "method": {"name": "r²SCAN+rVV10 by independent particles, moved to HSE06's gap, without excitons, local fields, phonons or spin–orbit coupling", "program": "dft", "known_error": "In our tests on 54 crystals with direct gaps over 1.2 eV, it missed the refractive index measured below the gap by 3% on average, while Abbe numbers were about a quarter too high, and absorption near the edge was often only half the measured."}, "notes": ["Local fields would lower the index and the absorption most for light polarised perpendicular to its chains. If p, d or f levels of I form a band edge, spin–orbit coupling mixes them, which can brighten a weak or forbidden transition, though not one that parity forbids, and can shrink the spread between polarisations.", "The remaining notes are on the crystal's structure and ground state.", "The gap in r²SCAN+rVV10 is typically 20 to 30% too narrow, by our tests."], "values": {"refractive_index_at_long_wavelengths": 1.9, "electronic_permittivity": 3.6, "refractive_index_at_589_nm": 1.94, "refractive_index_at_589_nm_by_polarisation": {"at 15° from a": 1.8, "nearly perpendicular to the ab plane": 1.98, "at 9° from b": 2.02}, "birefringence_at_long_wavelengths": 0.198, "birefringence_at_589_nm": 0.22, "abbe_number": 31, "onset_of_direct_absorption_at_1_per_μm_eV": 5.22, "onset_above_band_gap_eV": 0.45, "onset_of_direct_absorption_at_10_per_μm_eV": 5.38, "direct_absorption_at_589_nm_per_μm": 0, "efficiency_of_an_ideal_solar_cell_0.5_μm_thick_by_direct_absorption_percent": 0.0}, "structure": {"cell": {"a": 4.785, "b": 6.584, "c": 10.859, "alpha": 99.3, "beta": 90.8, "gamma": 93.54}, "sites": [["Zn", "1a", 0, 0, 0], ["Zn", "1b", 0, 0, 0.5], ["H", "2i", 0.2342, 0.3749, 0.0192], ["H", "2i", 0.3057, 0.3483, 0.5516], ["H", "2i", 0.4628, 0.2287, 0.0455], ["H", "2i", 0.4575, 0.2042, 0.4439], ["I", "2i", 0.0987, 0.7038, 0.7284], ["I", "2i", 0.3694, 0.7767, 0.2278], ["O", "2i", 0.1476, 0.5664, 0.142], ["O", "2i", 0.2011, 0.7889, 0.3771], ["O", "2i", 0.2048, 0.9875, 0.1689], ["O", "2i", 0.2357, 0.8002, 0.8858], ["O", "2i", 0.2571, 0.9039, 0.6453], ["O", "2i", 0.2737, 0.2396, 0.4774], ["O", "2i", 0.309, 0.2415, 0.9856], ["O", "2i", 0.3571, 0.5184, 0.6825]], "relaxed_in": "r²SCAN+rVV10", "starting_structure": "a calculated one from the Materials Project"}, "ground_state": {"method": "r²SCAN+rVV10", "program": "dft", "energy_above_hull_meV_per_atom": 0, "magnetic_order": "none"}, "notes_on_the_results": {"notes": ["Every transition is moved up by 1.10 eV, which makes the least direct gap 5.13 eV, as in HSE06. The band gap in HSE06 is 4.77 eV, and without phonons nothing is absorbed between the two.", "The transition across r²SCAN+rVV10's least direct gap, at Γ, is forbidden or nearly so: its Kane energy 2|p|²/m is under 0.01 eV. The first transition at that point whose mean Kane energy is 1 eV or more lies 0.96 eV higher.", "Some polarisation reaches 1 per μm at 5.17 eV, and at 5.30 eV all of them do, a spread of 0.14 eV. The first polarisation lies at 41° from b and the last at 50° from c, 81° apart.", "Up to 12 eV, the mean ε₂, smoothed, has a peak of 5.0 at 7.6 eV.", "The onsets share the error of HSE06's gap. In our tests on crystals other than halides to which it gave 4 to 6 eV, HSE06 missed 14 measured band gaps by 0.4 eV on average, nearly always too narrow, and 28 edges of absorption by as much, either way."]}, "run_times": {"this_property": ["HSE06 single point with band energies (30 atoms, 18 k-points, bands at 8 k-points): 40 s on 16 vCPUs (AMD EPYC).", "r²SCAN+rVV10 single point with independent-particle optics, 2 runs (30 atoms, 60 k-points): 21 s (1 k-point for the optics, 48 empty bands) and 6.0 min (79 empty bands) on 16 vCPUs (AMD EPYC).", "Together these used 1.9 vCPU-hours."]}}